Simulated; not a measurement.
{"film": "amorphous InGaZnO₄ of low density (5.24 g/cm³)", "defect": "two H in an oxygen vacancy", "series": "Pairs of H in oxygen vacancies in amorphous InGaZnO₄ of low density (5.24 g/cm³), from site to site", "method": "Plane-wave PAW DFT in our DFT code, at the one k-point (¼, ¼, ¼) and at the film's own fixed lattice. r²SCAN found the structures, with the middle of a smooth cutoff at 330 eV in the searches and then at 540 eV. HSE06, DD-PBE0 and HISS are single points at those structures, at 510 eV. DD-PBE0 has 1/ε∞ = 0.307 of exact exchange, by the film's calculated ε∞, and HISS is a double range-separated hybrid. An even number of electrons was relaxed without spin, and then tested for a lower magnetic state in r²SCAN, but in the hybrids only at saddles with a narrow gap. \"HSE06, relaxed\" is no single point, but has each structure converged again in HSE06. At each charge DFT relaxed starting structures about the site, and for a full shell that stayed there a learned potential proposed more. The lowest form at the site was taken, which needn't be the lowest in the cell. Where hops were searched, it then settled, step by step, into any lower minimum that it reaches with its electrons kept, either over less than 0.2 eV or, if that minimum is no hop away, by a way no higher than its lowest hop. Values are for the settled form unless they say otherwise. At charge 0 only forms with both H on metals were searched, and others may lie lower. At +2, which was searched less widely, the pair is H₂, or one H on metal with a hydroxyl near it. A formation energy has the Fermi level at the conduction edge, counts O from ½O₂ and H from ½H₂ at rest, and has Kumagai and Oba's correction for a charge's images. A level (q/q′) is the Fermi level at which those charges tie. Levels are counted from the same method's conduction edge in the perfect cell, with its atoms at rest, so a negative one is in the gap and a positive one in the band. That edge is at Γ, from a 2×2×2 mesh. Electrons that spread over more than a quarter of the atoms are the band's, and give no value. Atoms' shares and charges, lengths and harmonic wavenumbers are r²SCAN's. A free energy adds the ideal gas and three modes for each atom that comes or goes, and no other change in the film's vibrations or edges. To see whether the glass itself had relaxed, each full shell's form was undone, with any missing O put back in the best of up to 25 holes. A form one hop away wasn't, and may include such a gain. It's the end of one of the lowest few hops, and others may end lower. In, Ga and Zn count as bonded to O within 2.65, 2.35 and 2.5 Å, and to H within 2.45, 2.2 and 2.25. A bond to O is broken or made if it passes that by 0.15 Å on both sides. Coordinates are in Å from the O, the vacant site, the H or the middle of two H.", "film's_making": "The film is modelled by 8 cubic, periodic and stoichiometric cells of 168 atoms, with no surface and no hydrogen of their own. A learned potential cooled each from a melt, at 10 K/ps from 1,900 to 700 K, in a swollen box that it then released, which left it less dense, with wider voids. r²SCAN relaxed the cells to zero pressure, though a cube keeps a shear stress of about 1 GPa, and aged them: it put a vacancy (neutral, and +2) or a proton at each O, or a hydride beside each metal atom, relaxed, undid that and relaxed again, and kept any form that was over 0.04 eV lower with no O–O or metal–metal bond. A wider search can still find lower ones. A sputtered or ALD film isn't made so, and its structure may differ.", "known_errors": "At 34 sites r²SCAN's search was repeated with twice the effort and another seed. Of their 60 forms, 49 kept their energy within 0.05 eV. Seven came out lower, by up to 0.4 eV (about 30% of r²SCAN's gap), and four higher, by up to 0.75. Forms in five compositions were relaxed again in cells eight times as large, in r²SCAN at the lower cutoff and with no new search. Some bare vacancies then gave their electrons to the band, and fell by 0.4 to 1.5 eV (30% of r²SCAN's gap or more), so the small cell can hold forms that a film wouldn't. They were all three neutral ones whose filled level lay within 0.3 eV of the conduction edge, three of 13 from there to 0.7, and seven of nine at +1 within 0.6, but none of 13 deeper forms. With electrons kept at the defect, 39 levels moved by 0.05 eV (root mean square; 4% of that gap), and 81 formation energies by 0.06, but 20 others, in which more than five atoms move over 0.5 Å, by 0.18 (15%). At the same structures, 16 r²SCAN levels differed in VASP by 0.04 eV, and 40 formation energies by 0.07 (root mean squares; 3 and 5% of the gap). From each method's conduction edge, 29 levels lay on average 0.57 eV higher in r²SCAN than in the RPA with G₀W₀'s edge, and 0.40 higher in HSE06 (19 and 14% of G₀W₀'s gap). DD-PBE0's and HISS's differed from the RPA's by 2 and 5% of it (root mean squares), though their gaps are 17% wider.", "lab_check": "We found no measured thermodynamic level or formation energy of this defect in an amorphous film, so those and their trends with composition are unchecked. HSE06's gap of amorphous InGaZnO₄ is 21% under measured ones, and DD-PBE0's and HISS's are 8 to 9% over.", "cell": {"atoms": "In24 Ga24 Zn24 O96", "side_Å": 13.11, "film's_density_g/cm³": 5.24}, "site": "cell 2, site 117 (In2Zn2), an O that was chosen at random, apart from its cell's others", "that_O_in_the_perfect_film": {"its_metals_(and_how_many_O_each_has)": "Zn at 1.99 Å (4 O), Zn at 2.00 Å (4 O), In at 2.05 Å (5 O), In at 2.16 Å (6 O)", "Bader_charge_e": -1.29, "electron's_potential_energy_over_the_mean_at_O_eV": -0.17}, "cell's_gap_eV": {"r²SCAN": 1.27, "HSE06": 2.42, "DD-PBE0": 3.67, "HISS": 3.29, "HSE06, relaxed": 2.49}, "calculated_static_permittivity_in_the_correction": 10.0, "charges": [{"charge": "+2", "starting_structures": "31, of which 1 went to another place or bonding", "hydrogen_is": "one H on metal and a hydroxyl", "hydrogen": [{"nearest_O_Å": 2.591, "its_metals": "In at 1.79 Å (4 O), Zn at 2.22 Å (4 O), In at 2.27 Å (5 O)", "other_H_Å": 3.702, "Bader_charge_e": -0.45}, {"nearest_O_Å": 0.964, "next_O_Å": 2.4, "between_those_O_Å": 3.22, "nearest_O's_metals": "In at 2.11 Å (4 O), In at 2.13 Å (5 O)", "other_H_Å": 3.702, "Bader_charge_e": 0.57}], "from_the_chosen_site_Å": 2.11, "film's_change": {"furthest_move": "Zn by 1.06 Å", "move_over_0.5_Å": "1 Zn", "bonds_broken": "1 Zn–O", "bonds_made": "2 Zn–O"}, "atoms_within_3.5_Å_xyz": "In -0.66 0.81 -0.58; H -0.65 -0.66 -1.60; H 0.65 0.66 1.60; O -0.08 1.25 1.40; O -0.36 -1.75 1.34; O 1.12 1.76 -1.04; O 2.45 -0.54 0.56; O -2.68 0.39 0.45; Ga 1.45 -2.09 1.12; In -1.13 -2.53 -0.41; O 0.99 -2.58 -1.01; In -1.86 0.64 2.40; Zn 1.09 -1.61 -2.61; O -1.95 2.18 -1.43; Zn 2.57 2.27 0.13", "H's_wavenumbers_cm⁻¹": [3778, 1553, 758, 679, 587, 578], "formation_energy_eV": {"r²SCAN": 2.89, "HSE06": 3.16, "DD-PBE0": 4.26, "HISS": 4.19, "HSE06, relaxed": 3.24}, "of_which_the_images'_correction_in_r²SCAN_eV": 0.54, "to_add_for_a_free_energy_eV": {"for its O, against 0.2 bar of O₂": {"100 °C": -0.4}, "for its H, against 0.05 bar of H₂": {"100 °C": 0.72}, "note": "Those two gases can't be in equilibrium together. In H₂, water sets a far lower potential for O, which wasn't calculated."}}, {"charge": "+1", "starting_structures": "2, of which 1 gave electrons to the conduction band", "hydrogen_is": "two H on metals", "hydrogen": [{"nearest_O_Å": 2.623, "its_metals": "In at 1.79 Å (4 O), In at 2.14 Å (5 O)", "other_H_Å": 2.514, "Bader_charge_e": -0.45}, {"nearest_O_Å": 2.385, "its_metals": "Zn at 1.68 Å (3 O), Zn at 1.74 Å (4 O)", "other_H_Å": 2.514, "Bader_charge_e": -0.23}], "from_the_chosen_site_Å": 1.04, "film's_change": {"furthest_move": "Zn by 0.45 Å", "bonds_made": "1 Zn–O"}, "formation_energy_eV": {"r²SCAN": 5.3, "HSE06": 5.77, "DD-PBE0": 6.41, "HISS": 6.52, "HSE06, relaxed": 5.71}, "of_which_the_images'_correction_in_r²SCAN_eV": 0.15}, {"charge": "0", "starting_structures": "39", "hydrogen_is": "two H on metals", "hydrogen": [{"nearest_O_Å": 2.607, "its_metals": "In at 1.78 Å (4 O), In at 2.14 Å (5 O)", "other_H_Å": 2.808, "Bader_charge_e": -0.44}, {"nearest_O_Å": 2.537, "its_metals": "Zn at 1.62 Å (3 O), Zn at 1.76 Å (4 O)", "other_H_Å": 2.808, "Bader_charge_e": -0.43}], "from_the_chosen_site_Å": 1.23, "film's_change": {"furthest_move": "Zn by 0.70 Å", "move_over_0.5_Å": "2 Zn", "bonds_made": "1 Ga–O"}, "atoms_within_3.5_Å_xyz": "H -0.25 1.04 0.92; H 0.25 -1.03 -0.92; Zn -1.10 -0.16 -1.08; Zn 1.55 -0.04 -0.27; O -1.85 -1.25 0.49; In -0.60 -0.71 2.10; O 1.56 -0.75 1.52; O 1.48 1.25 -1.76; O -1.32 1.69 -1.77; In -0.05 2.54 1.85; O 2.69 -1.14 -1.74; Ga 0.26 2.61 -2.18; In -1.06 -3.25 0.06; O -2.41 -0.59 -2.39", "H's_wavenumbers_cm⁻¹": [1603, 1578, 1030, 741, 674, 587], "formation_energy_eV": {"r²SCAN": 3.81, "HSE06": 3.67, "DD-PBE0": 3.69, "HISS": 3.86, "HSE06, relaxed": 3.67}, "a_lower_form_one_hop_away": {"hop": "from two H on metals to one H on metal and a hydroxyl", "barrier_in_r²SCAN_eV": 1.49, "formation_energy_eV": {"r²SCAN": 3.12, "HSE06": 2.93, "DD-PBE0": 3.0, "HISS": 3.27, "HSE06, relaxed": 2.94}}, "to_add_for_a_free_energy_eV": {"for its O, against 0.2 bar of O₂": {"100 °C": -0.4}, "for its H, against 0.05 bar of H₂": {"100 °C": 0.61}, "note": "Those two gases can't be in equilibrium together. In H₂, water sets a far lower potential for O, which wasn't calculated."}}], "level_(+2/0)_from_the_conduction_edge_eV": {"r²SCAN": 0.46, "HSE06": 0.26, "DD-PBE0": -0.28, "HISS": -0.16, "HSE06, relaxed": 0.22}, "that_level_with_the_lower_forms_one_hop_away_eV": {"r²SCAN": 0.11, "HSE06": -0.11, "DD-PBE0": -0.63, "HISS": -0.46, "HSE06, relaxed": -0.15}, "stable_charge_at_the_conduction_edge,_before_any_hop": {"r²SCAN": "+2", "HSE06": "+2", "DD-PBE0": "0", "HISS": "0", "HSE06, relaxed": "+2"}, "those_methods_agree_on_it": false, "formation_energy_of_this_site's_vacancy_with_no_H,_before_any_settling_elsewhere,_by_charge_eV": {"+2": {"r²SCAN": 3.27, "HSE06": 3.66, "DD-PBE0": 4.89, "HISS": 4.97, "HSE06, relaxed": 3.75}, "0": {"r²SCAN": 3.43, "HSE06": 3.21, "DD-PBE0": 3.34, "HISS": 3.64, "HSE06, relaxed": 3.2}}, "energy_of_filling_it_from_H₂,_for_each_H,_with_electrons_at_the_conduction_edge_eV": {"from charge 0 to 0": {"r²SCAN": 0.19, "HSE06": 0.23, "DD-PBE0": 0.18, "HISS": 0.11, "HSE06, relaxed": 0.23}, "from charge +2 to 0": {"r²SCAN": 0.27, "HSE06": 0.01, "DD-PBE0": -0.6, "HISS": -0.55, "HSE06, relaxed": -0.04}}, "notes": ["In HSE06 and relaxed HSE06, the other charge is the stable one after that hop."], "note_on_the_runs": "A run of rough relaxations has up to four, with the time of all and the steps of the longest.", "run_times": ["rough r²SCAN relaxations of a search, in our DFT code, 23 runs (168 to 169 atoms): 63 to 488 s each on 8 vCPUs (AMD EPYC, Intel Xeon).", "relaxations with a learned potential, and not DFT, 2 runs (169 atoms): 5 to 7 s each on one shared H100.", "r²SCAN relaxation and single point, in our DFT code, 4 runs (168 to 169 atoms): 263 to 549 s each on 8 vCPUs (AMD EPYC, Intel Xeon).", "single points in HSE06, DD-PBE0, HISS, with the search for lower states, in our DFT code, 4 runs (168 to 169 atoms): 38 to 200 s each on one H200.", "HSE06 relaxation and single point, in our DFT code, 3 runs (168 to 169 atoms): 28 to 72 s each on one H200.", "r²SCAN force constants by finite differences, in our DFT code, 3 runs (168 to 169 atoms): 314 to 727 s each on 8 vCPUs (AMD EPYC).", "HSE06 relaxation and single point, in our DFT code (169 atoms): 25 s on one H100.", "the molecule O₂ in each method, in our DFT code (2 atoms): 46 s on one H200.", "the molecule H₂ in each method, in our DFT code (2 atoms): 47 s on one H200.", "single points in r²SCAN, HSE06, DD-PBE0, HISS, with the search for lower states, in our DFT code (168 atoms): 124 s on one H200.", "single points in HSE06, with the search for lower states, in our DFT code (168 atoms): 39 s on one H200."]}